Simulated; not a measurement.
{"formula": "Ba3U2VS9", "space_group": "P-3m1", "property": "a calculation that gave no result", "of": {"calculation": "a fit to the energies of spin orders", "settings": {"transition": "Néel"}}, "method": {"name": "a fit to the energies of spin orders, for the crystal as relaxed in r²SCAN+rVV10", "program": "The DFT code for the ground state"}, "notes": ["The remaining notes are on the crystal's structure and ground state.", "A partly filled 5f shell has several states in r²SCAN, and a calculation can end in one that is up to 0.1 eV per atom above the lowest, with another gap and another ranking of the magnetic orders.", "The ground state's moments on uranium are the spins alone, without the orbital moments that spin–orbit coupling brings. The real moments on uranium, and their order, may be quite different, or they may vanish.", "r²SCAN puts the filled 5f levels of uranium too high and the empty ones too low, so the real gap may be much wider than r²SCAN's.", "r²SCAN+rVV10 can choose the wrong magnetic order, or give one to a crystal that really has none."], "caution": "Some of these results are doubtful; see the notes after them.", "structure": {"cell": {"a": 7.104, "c": 8.753}, "sites": [["Ba", "1a", 0, 0, 0], ["Ba", "2d", "1/3", "2/3", 0.337], ["U", "2d", "1/3", "2/3", 0.8147], ["V", "1b", 0, 0, 0.5], ["S", "3e", 0.5, 0, 0], ["S", "6i", 0.1598, 0.8402, 0.6607]], "relaxed_in": "r²SCAN+rVV10", "starting_structure": "a calculated one from the Alexandria database"}, "ground_state": {"method": "r²SCAN+rVV10", "program": "dft", "energy_above_hull_meV_per_atom": 15, "magnetic_order": "antiferromagnetic"}, "notes_on_the_results": {"notes": ["Those differ slightly, which adds to the error of any difference between the runs, and can by itself fail a check.", "The calculation in r²SCAN+rVV10 gave no ordering temperature. The couplings were to be fitted to the energies of collinear orders. 14 runs were made, in cells of up to 30 atoms, of which 5 are left out, for moments that changed their sizes or directions. The k-meshes have 24 to 64 points. That leaves too few to fix the couplings, so there are no values. Spins that turn over or change size with their order don't follow a Heisenberg model."]}, "run_times": {"this_calculation": ["r²SCAN+rVV10 single point, 8 runs (30 atoms, spin-polarised): from 20 s (36 k-points) to 40 s (24 k-points) on 16 vCPUs, summing to 3.6 min.", "r²SCAN+rVV10 single point (15 atoms, 4×4×4 k-mesh, spin-polarised): 35 s on 4 vCPUs (Intel Xeon).", "r²SCAN+rVV10 single point, 2 runs (15 atoms, 4×4×4 k-mesh, spin-polarised): 81 s to 2.1 min each on 4 vCPUs (Intel Xeon).", "r²SCAN+rVV10 single point, 3 runs (30 atoms, 36 k-points, spin-polarised): 43 to 63 s each on 16 vCPUs (Intel Xeon), summing to 2.8 min.", "Together these used 2.0 vCPU-hours."]}}